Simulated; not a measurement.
{"formula": "WNiPd", "space_group": "Cmcm", "property": "Bader charges", "method": {"name": "r²SCAN, with Bader's analysis of the density", "program": "our DFT code", "known_error": "In our tests on over 100 crystals, our DFT code's and VASP's mean charges of an element differed by 0.01 e in the median, and by about 0.3 e at most, in perchlorates, where our DFT code's match a calculation with all the electrons."}, "notes": ["A Bader charge is not an oxidation state: in a salt it's usually smaller, and in an alloy it also counts how the atoms share the space.", "Our own script averages the atoms' charges, and gives any maximum of the density on a bond between two like atoms of a non-metal or metalloid to those atoms.", "Electrons between the atoms, as in an electride, count as an atom's unless the density has a maximum there.", "The values leave out spin–orbit coupling."], "structure": {"cell": {"a": 2.69, "b": 13.946, "c": 4.307}, "sites": [["W", "4c", 0, 0.1048, 0.25], ["Ni", "4c", 0, 0.4512, 0.25], ["Pd", "4c", 0, 0.7852, 0.25]], "relaxed_in": "r²SCAN", "starting_structure": "a calculated one from the Alexandria database"}, "values": {"mean_charges_e": {"W": 0.75, "Ni": -0.35, "Pd": -0.4}, "mean_basin_volumes_Å3": {"W": 14.2, "Ni": 11.4, "Pd": 14.8}}, "ground_state": {"method": "r²SCAN", "program": "our DFT code", "energy_above_hull_meV_per_atom": 52, "magnetic_order": "none"}, "run_times": {"this_property": ["Our DFT code, r²SCAN single point with Bader charges (6 atoms, 1,080 k-points): 31 s on 4 vCPUs (AMD EPYC)."]}}